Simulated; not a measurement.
{"formula": "HfNbO4", "space_group": "I4_1md", "property": "effective masses", "method": {"name": "r²SCAN without spin–orbit coupling or phonons, as the bare bands' conductivity masses, averaged over each edge's carriers at 300 K", "program": "The DFT code and BoltzTraP2 26.3.1", "known_error": "We have no test on magnets or on bands as narrow as its holes', whose masses depend strongly on the functional, and whose real carriers often hop as small polarons."}, "notes": ["A carrier's mass is the harmonic mean over directions.", "The distance to the next band is the least at one k-point, among the states within 0.1 eV of the edge.", "The masses are averaged over magnetic domains.", "The moments are held in their order, which a real crystal may have lost at 300 K. Another order, even of nearly the same energy, can halve or double a heavy mass.", "The remaining notes are on the crystal's structure and ground state.", "r²SCAN can choose the wrong magnetic order, or give one to a crystal that really has none."], "caution": "Some of these results are doubtful; see the notes after them.", "structure": {"cell": {"a": 6.786, "c": 6.414}, "sites": [["Hf", "4a", 0, 0, 0], ["Nb", "4a", 0, 0, 0.5034], ["O", "8b", 0, 0.2944, 0.4991], ["O", "8b", 0, 0.3047, 0.0039]], "relaxed_in": "r²SCAN", "starting_structure": "a calculated one from the Alexandria database"}, "values": {"electron_mass_mₑ": 1.7, "electron_masses_by_direction_mₑ": {"in the ab plane": 1.4, "along c": 2.9}, "electron_density_of_states_mass_mₑ": 2.9, "effective_density_of_conduction_states_at_300_K_per_cm3": 1.2e+20, "distance_to_the_next_conduction_band_of_its_spin_eV": 0.11, "hole_mass_mₑ": 3.1, "hole_masses_by_direction_mₑ": {"in the ab plane": 2.1, "along c": 36}, "hole_density_of_states_mass_mₑ": 10, "effective_density_of_valence_states_at_300_K_per_cm3": 8.1e+20, "distance_to_the_next_valence_band_of_its_spin_eV": 0.08}, "ground_state": {"method": "r²SCAN", "program": "dft", "energy_above_hull_meV_per_atom": 87, "magnetic_order": "antiferromagnetic"}, "notes_on_the_results": {"notes": ["The gap of these bands, 0.30 eV, is well under HSE06's, 1.52, but HSE06 can overstate the gaps of such compounds, so either may be the nearer.", "The real crystal may be a metal, without these band edges.", "The magnetic cell is twice as large as the crystal's primitive cell. That folds the bands, so the next band can be the same one, brought from another wavevector.", "The remaining notes are on the crystal's structure and ground state.", "Against the structure on which the magnetic orders were first compared, the lowest one's relaxation strains the crystal by up to 1.0% and shifts atoms by up to 0.07 Å.", "Without a U, the gap in r²SCAN of a compound with moments on an open d shell can be several times too narrow."]}, "run_times": {"this_property": ["r²SCAN single point with band energies, 5 runs (24 atoms, 128 k-points, spin-polarised): from 64 s (bands at 55 k-points) to 2.9 min (bands at 320 k-points) on 16 vCPUs (AMD EPYC), summing to 11 min.", "BoltzTraP2, band interpolation and Boltzmann transport (24 atoms, 10 bands, 583 irreducible k-points): 7 s on 4 vCPUs (Intel Xeon).", "Together these used 2.8 vCPU-hours."]}}